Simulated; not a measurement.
{"formula": "Mo5Si3", "space_group": "I4/mcm", "property": "relaxed structure and ground state", "method": {"name": "optB86b-vdW", "program": "VASP 6.6.1", "in_general": "The crystal is relaxed with density functional theory in VASP, a plane-wave PAW code, using optB86b-vdW, a nonlocal van der Waals functional, with spin. DFT starts from a learned potential's guess (PET-MAD or PET-OMat) where that lies near the starting structure, and from the starting structure too where the guess goes far. A few collinear magnetic orders are tried wherever a moment survives, and the relaxation keeps the starting symmetry unless such an order lowers it. All this is at 0 K, for perfectly ordered crystals, without zero-point energy, spin–orbit coupling or a Hubbard U. VASP gives the energies, forces and stresses, and our own optimiser moves the atoms and the cell, with the stress corrected for the finite cutoff."}, "values": {"volume_Å3_per_atom": 14.28, "density_g_per_cm3": 8.2, "formation_energy_eV_per_atom": -0.38, "band_gap_eV": 0.0, "magnetic_order": "none"}, "structure": {"cell": {"a": 9.658, "c": 4.899}, "sites": [["Mo", "4b", 0, 0.5, 0.25], ["Mo", "16k", 0.0766, 0.2246, 0], ["Si", "4a", 0, 0, 0.25], ["Si", "8h", 0.1674, 0.6674, 0]], "relaxed_in": "optB86b-vdW", "starting_structure": "a measured one from the Crystallography Open Database", "before_relaxation": {"space_group": "I4/mcm", "cell": {"a": 9.62, "c": 4.9}, "sites": [["Mo", "4b", 0, 0.5, 0.25], ["Mo", "16k", 0.074, 0.223, 0], ["Si", "4a", 0, 0, 0.25], ["Si", "8h", 0.17, 0.67, 0]]}}, "measured": ["Measured at an unlisted temperature: a = 9.620 Å and c = 4.900 Å (Acta Chemica Scandinavica 9, 1107, 1955; COD 1537674). The relaxed volume is 0.8% larger. In the measured cell, the relaxed fractional coordinates put every atom within 0.04 Å of its measured place."], "notes_on_the_results": {"notes": ["Relaxed Mo₅Si₃: space group I4/mcm, 16 atoms in the primitive cell, 14.28 Å³ per atom, 8.20 g/cm³", "Neighbours: Mo1 has 10 Mo (2 at 2.45 and 8 at 3.02 Å) and 4 Si at 2.59 Å. Mo2 has 6 Si at 2.53 to 2.80 Å and 9 Mo at 2.72 to 3.24 Å. Si1 has 2 Si at 2.45 Å and 8 Mo at 2.60 Å. Si2 has 10 Mo at 2.53 to 2.80 Å.", "Formation energy: −0.380 eV per atom, from bcc Mo (space group Im-3m) and Si (space group Fd-3m).", "Magnetism: no moments. No lower state came from starting with parallel spins.", "Band gap (optB86b-vdW): none, so it is a metal. The density of states at the Fermi level, averaged over about 0.1 eV, is 0.54 per eV per atom."]}, "run_times": {"this_calculation": ["The learned potential PET-MAD, first guess at the structure, which DFT may not use (16 atoms): 11 s on 4 vCPUs (AMD EPYC).", "VASP, optB86b-vdW single point, 4 runs (16 atoms): from 51 s (24 k-points, spin-polarised, light settings) to 4.0 min (160 k-points, spin-polarised, light settings) on 32 vCPUs, summing to 7.8 min.", "The learned potential PET-OMat, finite-difference Hessian to precondition DFT's relaxation, 2 runs (16 atoms): 10 to 11 s each on 4 vCPUs (AMD EPYC).", "VASP, optB86b-vdW relaxation, 2 runs (16 atoms): 3.6 min (81 k-points, 4 steps) and 29 min (192 k-points, 3 steps) on 32 vCPUs.", "VASP, optB86b-vdW single point with band energies (16 atoms, 192 k-points, bands at 82 k-points): 3.5 min on 32 vCPUs (AMD EPYC).", "Together these used 24 vCPU-hours."]}}